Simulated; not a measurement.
{"formula": "Ta2CSb2", "space_group": "R-3m", "property": "band gap", "method": {"name": "HSE06, without phonons or spin–orbit coupling, but for the values that name the coupling", "program": "dft", "known_error": "In our tests HSE06 closed several narrow gaps, of up to 0.3 eV, and an optical one of 0.75 eV. A zero can also be false where the real crystal has a lower symmetry."}, "structure": {"cell": {"a": 3.238, "c": 32.384}, "sites": [["Ta", "6c", 0, 0, 0.3686], ["C", "3a", 0, 0, 0], ["Sb", "6c", 0, 0, 0.2268]], "relaxed_in": "r²SCAN+rVV10", "starting_structure": "a calculated one, made by putting other elements into a structure from the Materials Project or the Crystallography Open Database and relaxing it with the learned potential PET-OMat"}, "values": {"band_gap_eV": 0.0, "band_gap_with_spin_orbit_eV": 0.0}, "ground_state": {"method": "r²SCAN+rVV10", "program": "dft", "energy_above_hull_meV_per_atom": 91, "band_gap_eV": 0.0, "band_gap_with_spin_orbit_eV": 0.0, "magnetic_order": "none"}, "notes_on_the_results": {"notes": ["When HSE06 is made self-consistent with spin–orbit coupling, there is still no gap."]}, "run_times": {"this_property": ["HSE06 single point with band energies (5 atoms, 169 k-points, bands at 6 k-points): 85 s on 16 vCPUs (AMD EPYC).", "r²SCAN+SOC single point with band energies (5 atoms, 289 k-points, with a search for the band edges over many further k-points): 8 s on 16 vCPUs (AMD EPYC).", "HSE06+SOC single point with band energies (5 atoms, 169 k-points, bands at 3 k-points): 3.1 min on 16 vCPUs (AMD EPYC).", "r²SCAN single point, 2 runs (5 atoms): 6 s (98 k-points) and 17 s (1,024 k-points) on 4 vCPUs (AMD EPYC).", "r²SCAN single point with band energies (5 atoms, 432 k-points, bands at 208 k-points): 12 s on 4 vCPUs (AMD EPYC).", "Together these used 76 vCPU-minutes."]}}